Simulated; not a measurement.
{"formula": "Sr2MgRuO6", "space_group": "R-3", "property": "band gap", "method": {"name": "HSE06, without phonons or spin–orbit coupling", "program": "dft", "known_error": "In our one test on a magnet of a 4d or 5d metal HSE06's gap was about 2 eV wider than the measured one, and in 44 magnetic insulators of 3d metals it missed by 0.7 eV on average."}, "notes": ["The least direct gap is taken within one spin.", "Coordinates of k are in the reciprocal axes of the conventional cell.", "The remaining notes are on the crystal's structure and ground state.", "Without a U, r²SCAN can turn an insulating oxide or halide with moments into a metal.", "r²SCAN can give a metal moments that are too large, or that the real one lacks, and can choose the wrong order."], "caution": "Some of these results are doubtful; see the notes after them.", "structure": {"cell": {"a": 5.565, "c": 13.545}, "sites": [["Sr", "6c", 0, 0, 0.25], ["Mg", "3a", 0, 0, 0], ["Ru", "3b", 0, 0, 0.5], ["O", "18f", 0.0113, 0.474, 0.2476]], "relaxed_in": "r²SCAN", "starting_structure": "a calculated one from the Alexandria database"}, "values": {"band_gap_eV": 0.52, "gap_type": "indirect", "valence_top_at": "zone-boundary point k = (0, 0.5, 1)", "conduction_bottom_at": "Γ", "least_direct_gap_eV": 1.16, "least_direct_gap_at": "zone-boundary point k = (0, 0, 1.5)"}, "ground_state": {"method": "r²SCAN", "program": "dft", "energy_above_hull_meV_per_atom": 0, "band_gap_eV": 0.0, "magnetic_order": "ferromagnetic"}, "notes_on_the_results": {"notes": ["Both edges belong to the majority spin.", "HSE06's state is the lower of two that were found with the d or f orbitals filled differently, by 17 meV per atom.", "HSE06 can hold up moments and open a false gap in a compound of a 4d or 5d metal that is really a metal, as many ruthenates and molybdates are.", "The structure was relaxed as a metal's, since r²SCAN leaves it no gap.", "The remaining notes are on the crystal's structure and ground state.", "The Ru ions lie on a symmetry axis and, by a rough count from the net moment, may have their d level partly filled. Uniform strains that split it led to no clearly lower state, but no run started from a Jahn–Teller distortion that alternates from ion to ion. So r²SCAN could have missed a gap that needs such a distortion, or an order of the orbitals or charges.", "The ground state leaves out spin–orbit coupling, which is strong on Ru, and can change or remove the moments, and with them the order and any gap."]}, "run_times": {"this_property": ["HSE06 single point with band energies, 2 runs (10 atoms, 5×5×5 k-mesh, bands at 7 k-points, spin-polarised): 55 to 65 s each on 16 vCPUs (AMD EPYC).", "PBEsol+U single point, 6 runs (10 atoms, 3×3×3 k-mesh, spin-polarised): 6 to 7 s each on 4 vCPUs (AMD EPYC), summing to 41 s.", "PBEsol+U search for the lowest filling of the orbitals (10 atoms, 3×3×3 k-mesh, spin-polarised, light settings): 20 s on 4 vCPUs (AMD EPYC).", "Together these used 36 vCPU-minutes."]}}